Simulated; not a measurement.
{"formula": "Ba6BiP2Br3", "space_group": "C2/m", "property": "Bader charges", "method": {"name": "r²SCAN+rVV10, with Bader's analysis of the density", "program": "our DFT code", "known_error": "In our tests on over 100 crystals, our DFT code's and VASP's mean charges of an element differed by 0.01 e in the median, and by about 0.3 e at most, in perchlorates, where our DFT code's match a calculation with all the electrons."}, "notes": ["A Bader charge is not an oxidation state: in a salt it's usually smaller, and in an alloy it also counts how the atoms share the space.", "Our own script averages the atoms' charges, and gives any maximum of the density on a bond between two like atoms of a non-metal or metalloid to those atoms.", "The values leave out spin–orbit coupling.", "The remaining notes are on the crystal's structure and ground state.", "The ground state's two gaps alone don't show whether spin–orbit coupling has inverted the bands.", "Without spin–orbit coupling, the gap in r²SCAN+rVV10 of a compound of Pb, Bi or Po can be far wider than the real one, as it is in PbTe and Bi₂Te₃.", "With spin–orbit coupling a gap in r²SCAN+rVV10 is usually too narrow, unless the bands are inverted, so it needn't be nearer the real one than the gap without."], "values": {"mean_charges_e": {"Ba": 1.36, "Bi": -1.76, "P": -1.91, "Br": -0.86}, "mean_basin_volumes_Å3": {"Ba": 30.6, "Bi": 57.6, "P": 45.1, "Br": 44.8}}, "structure": {"cell": {"a": 20.827, "b": 4.793, "c": 9.564, "beta": 102.66}, "sites": [["Ba", "4i", 0.1669, 0, 0.1132], ["Ba", "4i", 0.1752, 0, 0.5659], ["Ba", "4i", 0.4888, 0, 0.7474], ["Bi", "2a", 0, 0, 0], ["P", "4i", 0.3314, 0, 0.6605], ["Br", "2c", 0, 0, 0.5], ["Br", "4i", 0.3341, 0, 0.1669]], "relaxed_in": "r²SCAN+rVV10", "starting_structure": "a calculated one from the Alexandria database"}, "ground_state": {"method": "r²SCAN+rVV10", "program": "our DFT code", "energy_above_hull_meV_per_atom": 32, "magnetic_order": "none"}, "run_times": {"this_property": ["Our DFT code, r²SCAN+rVV10 single point with Bader charges (12 atoms, 96 k-points): 22 s on 16 vCPUs (Intel Xeon)."]}}